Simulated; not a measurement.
{"material": "amorphous Ti₆₁Pb₃₉ oxide", "nominal_atomic_percent": {"O": 61.69, "Pb": 14.94, "Ti": 23.37}, "how_its_cells_were_made": "The learned potential PET-MAD-S 1.6 cooled 6 melts of about 100 atoms (starting temperature 3100 to 3900 K) at 69 to 85 K/ps, with its pressure corrected to DFT's, to 45% of their starting temperature, and then to 300 K in a few ps. VASP, in r²SCAN+rVV10 without spin, then relaxed each glass's atoms and volume at 0 K. Springs kept the hot anions from pairing. So fast a quench leaves more disorder than a real glass has, and the composition may really crystallise or unmix.", "cell": "Number 4 of 6. One cell's values scatter about the glass's.", "atoms_in_the_cell": {"O": 63, "Pb": 15, "Ti": 24}, "structure": {"method": "A learned potential's quench, last relaxed in r²SCAN+rVV10 by our DFT code.", "cubic_cell_side_angstrom": 11.285, "positions_angstrom": {"O": [[10.34, 4.47, 8.45], [4.54, 3.69, 0.48], [5.85, 9.47, 0.26], [5.97, 8.76, 4.79], [2.33, 4.66, 8.47], [1.63, 6.25, 2.25], [8.42, 1.32, 8.92], [2.17, 2.9, 1.85], [0.35, 10.72, 0.8], [3.46, 2.54, 9.23], [3.66, 3.54, 6.02], [2.77, 1.22, 6.72], [4.76, 5.64, 9.82], [3.66, 8.94, 9.89], [2.18, 8.83, 1.29], [3.38, 1.91, 3.96], [7.43, 7.95, 2.14], [8.57, 8.9, 10.84], [3.21, 11.03, 0.37], [3.44, 9.01, 6.52], [4.45, 10.24, 2.69], [9.9, 6.62, 3.15], [7.75, 10.93, 4.46], [7.86, 5.52, 9.28], [9.88, 0.83, 2.97], [5.29, 7.84, 8.13], [6.69, 10.12, 8.98], [9.32, 6.32, 0.27], [5.63, 0.71, 10.75], [4.42, 4.37, 3.43], [1.33, 10.63, 9.43], [0.84, 8.33, 10.27], [6.36, 3.59, 5.26], [2.98, 8.21, 3.94], [9.74, 10.24, 8.76], [0.88, 3.43, 6.12], [9.8, 7.21, 8.76], [0.77, 2.19, 8.5], [6.76, 10.88, 2.11], [4.3, 6.38, 5.68], [8.94, 8.62, 4.78], [5.49, 1.76, 7.17], [7.45, 6.72, 7.12], [6.32, 3.11, 9.6], [8.12, 3.84, 7.19], [4.44, 6.95, 1.54], [9.28, 9.81, 2.11], [5.1, 0.2, 5.02], [7.42, 2.76, 0.88], [11.16, 4.44, 0.53], [2.32, 4.84, 11.18], [10.38, 11.2, 5.62], [0.24, 4.27, 3.21], [5.54, 4.75, 7.49], [9.58, 5.61, 5.95], [7.41, 5.84, 4.18], [5.07, 1.59, 1.8], [10.42, 1.79, 0.26], [6.62, 7.37, 10.17], [9.09, 3.31, 4.47], [0.65, 8.75, 7.36], [8.47, 0.01, 0.13], [0.08, 9.56, 3.72]], "Pb": [[4.3, 0.51, 8.75], [1.28, 1.56, 10.67], [2.16, 10.8, 2.58], [7.67, 1.76, 3.28], [10.98, 8.25, 1.57], [0.65, 2.3, 4.13], [1.27, 10.2, 5.77], [2.99, 7.43, 8.1], [10.14, 2.16, 7.19], [5.95, 5.71, 0.69], [7.63, 8.99, 6.62], [0.46, 5.69, 9.83], [0.25, 5.93, 4.79], [9.42, 4.64, 2.01], [8.92, 3.13, 10.35]], "Ti": [[0.04, 9.32, 8.91], [6.23, 6.24, 8.45], [8.29, 7.33, 3.65], [8.6, 7.15, 10.23], [4.14, 1.66, 5.69], [2.97, 7.49, 2.25], [3.9, 2.88, 2.48], [4.84, 4.64, 5.24], [9.75, 10.41, 4.15], [5.06, 11.0, 1.08], [7.73, 9.5, 1.15], [4.25, 8.12, 5.23], [9.15, 5.65, 7.8], [3.56, 4.28, 9.96], [5.87, 2.42, 0.08], [6.43, 3.2, 7.8], [8.1, 4.47, 5.33], [5.62, 8.86, 9.77], [10.07, 0.27, 1.18], [8.29, 10.96, 9.61], [6.02, 10.42, 3.92], [2.03, 3.05, 7.51], [1.33, 4.55, 1.53], [2.21, 9.63, 10.79]]}}, "density": {"method": "The volume that VASP's r²SCAN+rVV10 gave after the learned potential's quench.", "known_error": "It was 4% from the measured density (root mean square) in 45 oxide glasses and dense films.", "g_per_cm3": 6.08}, "thermal_conductivity": {"method": "Calculated by the harmonic theory of Allen and Feldman, in r²SCAN+rVV10 without spin, by our plane-wave PAW DFT code. That relaxed the cell's atoms again at its volume, to 0.003 eV/Å, and found its force constants by perturbation theory, at 500 eV and Γ. They were interpolated to 4×4×4 wavevectors, with the long-ranged forces of the Born charges. A mode's diffusivity sums its couplings to the others by the heat flux, and we gave that sum's delta function a Gaussian's standard deviation of 0.98 meV, which is four spacings of the lower half of the modes. The modes have Bose–Einstein statistics, and the structure is frozen at every temperature. Anharmonicity, the long free paths of sound waves, any electrons' heat and a film's interfaces are left out.", "known_error": "It usually reads low, and it failed its check on films. For about 55 bulk oxide glasses at room temperature, it gave a median 0.8 of the measured value, and 0.65 to 1.1 for eight in ten. About a quarter of those were measured as diffusivities, which we multiplied by our own heat capacities. For 19 oxide and nitride films the median was 0.8 too, but that range was 0.5 to 1.6, and it predicted the changes between one laboratory's films no better than assuming none. In–Zn and In–Ga–Zn oxides read 0.45 to 0.75, and no oxide of Hf or Zr could be checked. Other temperatures are nearly unchecked, and the cold values can be much lower still, as Si₃N₄'s was at 100 K.", "cautions": ["Some of these results are doubtful; see the notes after them."], "at_300_k_w_per_m_k": 0.689, "along_x_y_and_z_at_300_k_w_per_m_k": [0.672, 0.669, 0.727], "by_temperature_w_per_m_k": {"100 K": 0.342, "150 K": 0.476, "200 K": 0.573, "250 K": 0.641, "300 K": 0.689, "400 K": 0.75, "500 K": 0.784, "600 K": 0.804}, "notes_on_the_results": {"cautions": ["In this cell, some interpolated modes away from Γ are imaginary, and are left out."]}}, "dielectric_response": {"method": "Perturbation theory in r²SCAN+rVV10 by our DFT code, on a shifted 2×2×2 mesh, with the ions' part from the harmonic modes at Γ. One soft mode can dominate that part in a cell.", "known_error": "These weren't themselves checked against measurements. In 356 oxide cells both constants were a median 2% above those of a method in VASP, whose static constant erred by about 25% against measured oxides. That one was 1.6 to 1.8 times too high for five of nine films with much La or Zr, and only 0.4 to 0.6 of the four highest measured constants, those of Nb₂O₅, SrTa₂O₆, LaLuO₃ and a bismuth borate.", "electronic_dielectric_constant": 5.24, "static_dielectric_constant": 38.2, "mean_born_charges_e": {"O": -2.64, "Pb": 3.34, "Ti": 4.85}}, "run_times": ["r²SCAN+rVV10 relaxation, perturbation theory with a field and Allen–Feldman sums in our DFT code (102 atoms): 716 s on 16 vCPUs (AMD EPYC)."]}